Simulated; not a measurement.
{"formula": "CaNiSn3", "space_group": "Cmmm", "property": "plasma frequency and Fermi velocity", "method": {"name": "r²SCAN", "program": "The DFT code and BoltzTraP2 26.3.1", "known_error": "In our tests on 28 metals, its plasma frequencies missed the measured ones by 13% in the median and were mostly too high, most of all in the magnets Fe and FeSn, at 1.7 and 2.6 times the measured."}, "notes": ["BoltzTraP2 interpolated the bands from 2786 irreducible k-points. The sums over the Fermi surface are at 300 K, without spin–orbit coupling. The plasma frequency is Drude's, unscreened. All electrons are taken to have one mean free path λ, which isn't calculated. Correlations that make electrons heavier are left out."], "caution": "The crystal's structure or ground state is in some doubt; see the notes after the results.", "values": {"plasma_frequency_eV": 4.07, "rms_fermi_velocity_1e5_m_per_s": 6.86, "resistivity_times_mean_free_path_1e-16_ohm_m2": 22.0, "lowest_plasma_frequency_eV": 2.25, "highest_plasma_frequency_eV": 5.03, "resistivity_times_mean_free_path_along_best_axis_1e-16_ohm_m2": 15.4, "resistivity_times_mean_free_path_along_worst_axis_1e-16_ohm_m2": 57.3}, "structure": {"cell": {"a": 4.463, "b": 23.967, "c": 4.479}, "sites": [["Ca", "4i", 0, 0.1684, 0], ["Ni", "4j", 0, 0.3896, 0.5], ["Sn", "4i", 0, 0.4401, 0], ["Sn", "4j", 0, 0.0602, 0.5], ["Sn", "4j", 0, 0.2864, 0.5]], "relaxed_in": "r²SCAN", "starting_structure": "a calculated one from the Alexandria database"}, "ground_state": {"method": "r²SCAN", "program": "dft", "energy_above_hull_meV_per_atom": 0, "magnetic_order": "none"}, "notes_on_the_results": {"notes": ["The plasma frequency is 5.03 eV along c, 4.39 along a and 2.25 along b, with a root mean square of 4.07. On their own k-mesh, these sums have 0.32 states per eV and atom at the Fermi level.", "The resistivity times λ is 15.4 × 10⁻¹⁶ Ω m² along c, 18.6 along a and 57.3 along b, with a harmonic mean of 22.0.", "The remaining notes are on the crystal's structure and ground state.", "Learned potentials relaxed some other structures of this formula and put them higher, and DFT didn't calculate them, so one may still be lower."]}, "run_times": {"this_property": ["r²SCAN single point with band energies, 10 runs (10 atoms, 243 k-points): from 11 s (bands at 85 k-points) to 43 s (bands at 1,393 k-points) on 16 vCPUs (AMD EPYC), summing to 4.5 min.", "BoltzTraP2, band interpolation and Boltzmann transport, 5 runs (10 atoms, 6 bands): from 4 s (85 irreducible k-points) to 47 s (2,786 irreducible k-points) on 4 vCPUs, summing to 71 s.", "Together these used 77 vCPU-minutes."]}}